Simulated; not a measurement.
{"formula": "Zr2Pd2CuAuIn2", "space_group": "P-4m2", "property": "relaxed structure and formation energy", "method": {"name": "r²SCAN", "program": "dft", "known_error": "On alloys and other crystals with few anions or none in our tests, it missed measured formation enthalpies by 0.05 eV per atom and volumes by 1.5% on average. Its competing phases and elements may have used any of our builds. Put on one zero, their energies agreed within 0.13 meV per atom in nine of ten, but about one magnetic run in fifty ended in another state."}, "notes": ["A learned potential took the relaxation's first steps, and DFT finished it. No distortion of lower symmetry was looked for, except any that an order of spins or orbitals brings, so the crystal may be unstable against one.", "The values with spin–orbit coupling rest on a further run, with no atom moved. All the others leave it out.", "The hull is built from a list of measured and predicted phases of these elements, in the same method. Most of those were relaxed by a learned potential and then loosely by DFT, which in a few left the potential's cell as it was.", "In our tests the cohesive energies of 22 transition metals missed by 0.4 eV per atom on average, and a compound carries its elements' errors in proportion.", "The states at the Fermi level are averaged over about 0.1 eV.", "A label such as Pd1 counts that element's sites, in the structure's order.", "Our list of phases has no other structure of this formula, so none was compared."], "structure": {"cell": {"a": 4.619, "c": 6.699}, "sites": [["Zr", "2g", 0, 0.5, 0.2445], ["Pd", "1a", 0, 0, 0], ["Pd", "1c", 0.5, 0.5, 0.5], ["Cu", "1b", 0.5, 0.5, 0], ["Au", "1d", 0, 0, 0.5], ["In", "2g", 0, 0.5, 0.761]], "relaxed_in": "r²SCAN", "before_relaxation": {"source": "a calculated one from the Open Quantum Materials Database", "space_group": "P-4m2", "cell": {"a": 4.681, "c": 6.65}, "sites": [["Zr", "2g", 0, 0.5, 0.2441], ["Pd", "1a", 0, 0, 0], ["Pd", "1c", 0.5, 0.5, 0.5], ["Cu", "1b", 0.5, 0.5, 0], ["Au", "1d", 0, 0, 0.5], ["In", "2g", 0, 0.5, 0.7593]]}}, "values": {"formation_energy_eV_per_atom": -0.583, "energy_above_hull_meV_per_atom": 32, "cohesive_energy_eV_per_atom": 4.55, "band_gap_eV": 0.0, "states_at_fermi_level_per_eV_per_atom": 0.39, "unenhanced_sommerfeld_coefficient_mJ_per_K2_per_mol_of_atoms": 0.92, "density_g_per_cm3": 10.29, "volume_Å3_per_atom": 17.86, "magnetic_order": "none", "formation_energy_with_spin_orbit_eV_per_atom": -0.589, "band_gap_with_spin_orbit_eV": 0.0, "states_at_fermi_level_with_spin_orbit_per_eV_per_atom": 0.39, "dimensions_of_bonding": 3, "is_polar": false, "nearest_neighbours_Å": {"Cu–In": 2.81, "Pd–In": 2.81, "Zr–Pd": 2.83, "Zr–Au": 2.87}, "neighbours": {"Zr": "4 Pd (2 at 2.83 and 2 at 2.87 Å), 2 Cu at 2.83 Å, 2 Au at 2.87 Å and 6 In (1 at 3.24, 4 at 3.27 and 1 at 3.46 Å)", "Pd1": "4 In at 2.81 Å, 4 Zr at 2.83 Å, 4 Cu at 3.27 Å and 2 Au at 3.35 Å", "Pd2": "4 Zr at 2.87 Å, 4 In at 2.90 Å, 4 Au at 3.27 Å and 2 Cu at 3.35 Å", "Cu": "4 In at 2.81 Å, 4 Zr at 2.83 Å and 6 Pd (4 at 3.27 and 2 at 3.35 Å)", "Au": "4 Zr at 2.87 Å, 4 In at 2.90 Å and 6 Pd (4 at 3.27 and 2 at 3.35 Å)", "In": "4 Pd (2 at 2.81 and 2 at 2.90 Å), 2 Cu at 2.81 Å, 2 Au at 2.90 Å and 6 Zr (1 at 3.24, 4 at 3.27 and 1 at 3.46 Å)"}, "lowest_mixture_of_other_formulas": [{"formula": "Pd2ZrIn", "space_group": "Fm-3m", "share_of_atoms": 0.375, "formation_energy_eV_per_atom": -0.752, "structure_is_from": "the Materials Project"}, {"formula": "ZrAuIn", "space_group": "F-43m", "share_of_atoms": 0.356, "formation_energy_eV_per_atom": -0.617, "structure_is_from": "the Materials Project"}, {"formula": "ZrPdCu4", "space_group": "F-43m", "share_of_atoms": 0.188, "formation_energy_eV_per_atom": -0.342, "structure_is_from": "OQMD"}, {"formula": "Pd2In3", "space_group": "P-3m1", "share_of_atoms": 0.062, "formation_energy_eV_per_atom": -0.556, "structure_is_from": "the Materials Project"}, {"formula": "ZrPdAu", "space_group": "I4mm", "share_of_atoms": 0.019, "formation_energy_eV_per_atom": -0.796, "structure_is_from": "OQMD"}], "energy_above_that_mixture_meV_per_atom": 32}, "notes_on_the_results": {"notes": ["The formation energy is relative to ω-Zr (lower in r²SCAN than its usual form), fcc Pd (ferromagnetic in r²SCAN, unlike the real metal; the moments lower that metal by about 10 meV per Pd atom), fcc Cu, fcc Au and tetragonal In.", "No lower state came from starting with parallel or opposed spins."]}, "run_times": {"relaxation_and_ground_state": ["The learned potential PET-MAD, first guess at the structure, which DFT may not use (8 atoms): 13 s on 4 vCPUs (AMD EPYC).", "r²SCAN single point, 10 runs: from 8 s (8 atoms, 216 k-points, light settings) to 42 s (16 atoms, 128 k-points, spin-polarised, light settings) on 4 vCPUs (AMD EPYC), summing to 3.5 min.", "r²SCAN single point, 2 runs (16 atoms, spin-polarised, light settings): 18 s (128 k-points) and 19 s (108 k-points) on 16 vCPUs (AMD EPYC).", "r²SCAN relaxation (8 atoms, 256 k-points, 5 steps): 21 s on 4 vCPUs (AMD EPYC).", "r²SCAN relaxation (8 atoms, 640 k-points, 4 steps): 15 s on 16 vCPUs (AMD EPYC).", "r²SCAN single point with band energies (8 atoms, 294 k-points, bands at 157 k-points): 29 s on 4 vCPUs (AMD EPYC).", "r²SCAN single point with density of states (8 atoms, 245 k-points, 1,960-point k-mesh for the density of states): 26 s on 4 vCPUs (AMD EPYC).", "r²SCAN+SOC single point with density of states (8 atoms, 245 k-points, 1,960-point k-mesh for the density of states): 41 s on 16 vCPUs (AMD EPYC).", "Together these used 45 vCPU-minutes."]}}